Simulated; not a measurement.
{"formula": "Ba3Si4", "space_group": "Immm", "property": "orbital make-up of the electronic states", "method": {"name": "r²SCAN, with Löwdin's projections of the states", "program": "our DFT code", "known_error": "In our tests on 61 crystals, our DFT code and VASP agreed within 0.05 eV on a centre and 1 point on a share nine times in ten, but another choice of orbitals often changes a share by 10 to 60% of itself, and typically moves a centre by 0.1 eV, or by 0.3 for an early metal's d and 0.7 for a metal's p."}, "notes": ["Our DFT code projects the states on free atoms' orbitals, made orthogonal by Löwdin's method, and our own script averages over energy, so counts and shares are approximate.", "A shell's centre is the mean energy of the middle 80% of its filled states, over all its element's atoms, and its marks are the means around their 10% and 90% points. Its count includes its share of the bonds, so a formally empty shell has one too.", "Energies are from the Fermi level, and states are counted down to −17 eV. A shell may have gaps between its marks, so its centre is a mean and needn't be a level. Weight in a distant band can pull a mark far out, and the centre too.", "Densities of states are of both spins, and are converged to about 5%, except beside narrow peaks and in dips. Those at the Fermi level are averaged over about 0.1 eV, so beside a steep edge they take in its tail.", "The rest of the states lies in shells that aren't named, such as most elements' outer s, or in no orbital, as between the atoms. Most metals' empty p shells aren't projected on, so their neighbours' counts and shares take in part of that weight.", "The empty d shell of Ba is projected on for the shares, and not for the counts.", "The d shell of Ba is wide enough to take in part of the neighbours' states, so its weight at the Fermi level can be too high.", "These states are calculated without spin–orbit coupling, which would split Ba 5p."], "structure": {"cell": {"a": 4.091, "b": 5.096, "c": 19.181}, "sites": [["Ba", "2a", 0, 0, 0], ["Ba", "4j", 0.5, 0, 0.1833], ["Si", "4i", 0, 0, 0.4369], ["Si", "4j", 0.5, 0, 0.3696]], "relaxed_in": "r²SCAN", "starting_structure": "a calculated one from the Alexandria database"}, "values": {"filled_shells": {"Ba 5p": {"electrons_per_atom": 6.0, "centre_eV": -14.04, "lower_mark_eV": -14.5, "upper_mark_eV": -13.3}, "Si 3p": {"electrons_per_atom": 3.4, "centre_eV": -3.07, "lower_mark_eV": -8.2, "upper_mark_eV": -0.9}}, "states_at_the_fermi_level_per_eV_per_atom": 0.54, "mean_states_per_eV_per_atom_in_ranges_from_the_fermi_level": {"−1.5 to 0 eV": 0.36, "−0.3 to 0 eV": 0.43, "0 to 0.3 eV": 0.53, "0 to 1.5 eV": 0.59}, "shares_at_the_fermi_level_percent": {"Ba 5d": 58, "Si 3p": 29, "the rest": 13}, "states_at_the_fermi_level_per_eV_per_atom_of_its_element": {"Ba 5d": 0.73, "Si 3p": 0.27}}, "ground_state": {"method": "r²SCAN", "program": "our DFT code", "energy_above_hull_meV_per_atom": 19, "magnetic_order": "none"}, "notes_on_the_results": {"notes": ["Within 1.5 eV of the Fermi level the density of states, per eV and atom and averaged over about 0.1 eV, is highest (0.84) at the upper end of that range. Within 1.5 eV of the Fermi level it is lowest (0.27) at −1.30 eV.", "The remaining notes are on the crystal's structure and ground state.", "The crystal lies 19 meV per atom above another structure of this formula, one from the Materials Project in space group P4_2/mnm."]}, "run_times": {"this_property": ["Our DFT code, r²SCAN single point with density of states, 2 runs (7 atoms, 9×9×9 k-mesh, 16×16×16 k-mesh for the density of states): 29 s each on 16 vCPUs (AMD EPYC).", "Of these, the runs added for the analysis of the shells (methods run: r²SCAN) used 7.7 vCPU-minutes.", "Of these, the runs added for the analysis of the Fermi level (methods run: r²SCAN) used 7.7 vCPU-minutes.", "A calculation may also rest on runs that weren't added for it."]}}